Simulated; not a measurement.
{"formula": "YVO4", "space_group": "I4_1/a", "property": "surface energy and band edges", "of": {"face": "(1 0 1)", "termination": "Y, with O at 0.11 Å beneath it as cut"}, "method": {"name": "r²SCAN on a slab, with HSE06 for the band edges that are marked so", "program": "dft", "known_error": "In our tests on ten faces, ionisation energies were on average 0.4 eV off in HSE06 and 0.8 in r²SCAN, and up to 1.1 and 1.7 too low (MgO), and seven faces' affinities 0.3 and 0.4 eV off on average, and up to 0.9 and 1.2; the surface energy is untested."}, "notes": ["The cut breaks 19.4 Y–O (2.35 to 2.38 Å) bonds per nm², for the two new faces together.", "The slab is bare and stoichiometric. A learned potential (PET-OMat) chose its cut and starting positions, from which r²SCAN relaxed it, with its middle held. A reconstruction may have been missed.", "The remaining notes are on the crystal's structure and ground state.", "A real form can lie above another if it is made at high pressure or temperature. DFT can also misrank two forms, as r²SCAN puts rutile above anatase, and hcp Co above bcc.", "In our tests on thirteen oxides of pentavalent V, the gap in r²SCAN was from 13% narrower than the measured one to 30% wider, and more often wider."], "structure": {"origin_choice": 2, "cell": {"a": 5.028, "c": 11.203}, "sites": [["Y", "4a", 0, 0.25, 0.125], ["V", "4b", 0, 0.25, 0.625], ["O", "16f", 0.1446, 0.0034, 0.2946]], "relaxed_in": "r²SCAN", "starting_structure": "a calculated one from the Open Quantum Materials Database", "slab": {"atoms": 60, "thickness_A": 22.9, "surface_cell": {"a": 5.03, "b": 6.63, "gamma": 112.3}}}, "values": {"surface_energy_J_per_m2": 1.1, "ionisation_energy_eV": 6.13, "electron_affinity_eV": 2.95, "ionisation_energy_hse06_eV": 6.86, "electron_affinity_hse06_eV": 2.46, "gap_at_face_eV": 3.17, "tensile_surface_stress_averaged_over_directions_N_per_m": -0.1, "outer_atoms_move_out_from_slab_middle_A": {"Y": -0.35}}, "ground_state": {"method": "r²SCAN", "program": "dft", "energy_above_hull_meV_per_atom": 24, "magnetic_order": "none"}, "notes_on_the_results": {"notes": ["The remaining notes are on the crystal's structure and ground state.", "The crystal's relaxation began in space group C2/c with 12 atoms in the primitive cell, and ended within 0.03 Å of the higher symmetry of space group I4_1/a.", "The crystal lies 24 meV per atom above another structure of this formula, a measured one (COD 9009764) in space group I4_1/amd."]}, "run_times": {"this_property": ["The learned potential PET-OMat, first guess at the structure, which DFT may not use (12 atoms): 11 s on 4 vCPUs (AMD EPYC).", "The learned potential PET-OMat, screening and relaxations of candidate slabs, 3 runs (at most 128 atoms): from 2.4 min (1 face) to 13 min (12 faces) on 16 vCPUs (AMD EPYC), summing to 18 min.", "r²SCAN relaxation in a fixed cell, 6 runs (cell with vacuum): from 9 s (24 atoms, 16 k-points, 5 steps) to 35 s (72 atoms, 9 k-points, 6 steps) on 16 vCPUs (AMD EPYC), summing to 2.0 min.", "r²SCAN single point, 8 runs: from 9 s (12 atoms, 96 k-points) to 27 s (36 atoms, 16 k-points, cell with vacuum) on 4 vCPUs (AMD EPYC), summing to 2.2 min.", "r²SCAN single point, 4 runs (cell with vacuum): from 11 s (48 atoms, 12 k-points) to 30 s (72 atoms, 12 k-points) on 16 vCPUs (AMD EPYC), summing to 78 s.", "r²SCAN single point with band energies, 3 runs (cell with vacuum): from 29 s (36 atoms, 16 k-points, bands at 38 k-points) to 52 s (72 atoms, 12 k-points, bands at 20 k-points) on 16 vCPUs (AMD EPYC), summing to 2.0 min.", "r²SCAN single point with band energies, 2 runs (12 atoms, bands at 1 k-point): 4 s (4×4×4 k-mesh) and 6 s (32 k-points) on 4 vCPUs (AMD EPYC).", "HSE06 single point with band energies (12 atoms, 32 k-points, bands at 2 k-points): 10 s on 16 vCPUs (AMD EPYC).", "HSE06 single point, 3 runs (cell with vacuum): from 13 s (24 atoms, 9 k-points) to 40 s (48 atoms, 4 k-points) on 16 vCPUs (AMD EPYC), summing to 90 s.", "Together these used 6.9 vCPU-hours.", "These runs were for 3 cuts of its faces together."]}}